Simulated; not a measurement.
{"material": "Im-3m Cr(100) on Ia-3 Y₂O₃(110)", "family": "metals on semiconductors and insulators", "design": {"substrate": "Y2O3", "film": "Cr", "fit": 1}, "method": "One abrupt interface between two stoichiometric slabs in vacuum, at 0 K, with the film strained to the substrate. Indices are on the axes of each space group's standard setting. Each crystal was relaxed beforehand in r²SCAN+rVV10 in VASP. The learned potential PET-MAD ranked its faces and endings, and with D3 chose the arrangement, and but for magnetic metals and some other magnets set the film's thinning and inner displacements and each slab's far face, which DFT holds as they are. r²SCAN+rVV10 in our DFT code (PAW, 480 eV, dipole correction) relaxed up to 6 Å on each side of the interface, and the same atoms of each slab alone, for up to three pairs of endings. The values are those of the pair with the highest work of separation less the cost of its two cuts, which is the potential's less what the bare slabs gain in DFT. Band edges are those of the unstrained bulk crystals in HSE06, plus any spin–orbit shift from r²SCAN in VASP, lined up by the atoms' potentials in each slab's middle, and followed to the interface along any field there.", "check_against_measurements": {"summary": "The barriers were compared with published measurements on 249 pairs, whatever face was measured and with a pair's two barriers related by its measured gap, and were 0.45 eV off for electrons and 0.53 for holes (root mean square), with the largest misses on wide gaps. Their differences between two substrates under one metal beat predicting none, though for electrons only narrowly without the gaps of over 5 eV, but those between two metals on one substrate didn't: they were 0.44 eV off against 0.38, though 70% of those measured at 0.2 eV or more had the right sign. The works were compared with those of 62 pairs, mostly from liquid drops on ceramics or glass and then raised by 28% (the median by which the solid metals' calculated surface energies exceed their liquids' measured surface tensions), and were 0.76 J/m² too high on average, most of all on nitrides, SiC and diamond, and their differences were worse than predicting none (1.04 against 0.54 J/m²). The dipole is unchecked. Where two metals' barriers were calculated to differ by 0.65 eV or more, the measured difference was typically a third of that, so a ranking of metals is the calculation's, and may not hold in real contacts. The 25 electron barriers that were calculated at 0.6 eV or less, with 1.5 eV or more for holes, were 0.5 eV too low on average. About a fifth of the library was added after this comparison: most of its magnets, ordered alloys and semimetals, every crystal of over 24 atoms, and those with Pr, Nd or a noble gas. Eleven electron barriers with those metals, seven of them Cr's, were then 0.77 eV off, or 0.43 without Cr on BN, which was 2.2 eV too low. Three more were stopped unfinished.", "properties": {"electron barrier": {"bar": "missed, with an error in a change of substrate of 0.63 eV, against a bar of 0.40 and 1.31 for predicting no change", "least_change_taken_as_resolved": "0.65 eV"}, "hole barrier": {"bar": "missed, with an error in a change of substrate of 0.80 eV, against a bar of 0.40 and 1.71 for predicting no change", "least_change_taken_as_resolved": "0.8 eV"}}, "failed": {"a barrier's change between two metals on one substrate": "an error of 0.44 eV, against a bar of 0.40 and 0.38 for predicting no change", "work of separation": "an error in a change of 1.04 J/m², against a bar of 0.45 and 0.54 for predicting no change"}}, "known_limit": "Against measurements of liquid metals on crystals with a gap, this method's works of separation did worse than predicting no change. They are those of ideal, clean faces, and can be many times the measured ones, above all on diamond, SiC and nitrides.", "warnings": ["r²SCAN makes chromium's moments several times too large, and its real order is a spin-density wave, so these values needn't be real chromium's.", "Only those faces of Y₂O₃ that have small cells were tried, so it may have one of lower energy.", "Chromium's calculated lattice constant is 2.3% over the measured one, so the strains aren't real chromium's.", "Nothing tests how far the two crystals would react in time, or whether this interface could be grown. Other faces, endings or oxygen contents can give very different values."], "caution": "Some of these results are doubtful; see the notes after them.", "substrate": {"formula": "Y2O3", "space_group": "Ia-3", "lattice_lengths_A": [10.585, 10.585, 10.585], "face": "(110)", "cells_in_the_ending": 1, "outer_planes_before_relaxing": "YO₃, Y₃O₂ at 0.4 Å, O at 0.6 Å, Y₃O₃ at 2.1 Å", "on_the_relaxed_bare_face": "each element's outermost atom lies at a depth of 0.0 Å for O and 0.2 Å for Y", "hse06_gap_eV": 5.68, "r2scan_rvv10_gap_without_spin_orbit_coupling_eV": 4.61, "spin_orbit_coupling_included": true, "bare_ionisation_energy_eV": 6.1, "bare_electron_affinity_eV": 0.42}, "film": {"formula": "Cr", "space_group": "Im-3m", "lattice_lengths_A": [2.951, 2.951, 2.951], "face": "(100)", "cells_in_the_ending": 1, "outer_planes_before_relaxing": "Cr, Cr at 1.5 Å, Cr at 3.0 Å", "space_group_note": "The group is that without the spins. The cell was relaxed in a magnetic order of lower symmetry.", "note": "The lattice lengths are the unstrained crystal's, and the bare levels the strained film's.", "bare_work_function_eV": 3.82}, "fit": "9 cells of Cr(100) on 1 of Y₂O₃(110), with [010] along [1-1-1], in 79.2 Å² and 172 atoms; the film is strained by +3.5% and −2.4% in the plane and −0.7% along its normal", "values": {"electron_barrier_eV": 1.0, "hole_barrier_eV": 4.68, "work_of_separation_J_per_m2": 1.47, "shortest_distance_across_A": 1.98, "interface_dipole_eV": 2.41}, "standard_errors": {"electron_barrier_eV": 0.03, "hole_barrier_eV": 0.03, "interface_dipole_eV": 0.06, "shortest_distance_across_A": 0.02}, "definitions": {"electron_barrier_eV": "The substrate's conduction edge less the Fermi level.", "hole_barrier_eV": "The Fermi level less the substrate's valence edge.", "work_of_separation_J_per_m2": "The energy to part the interface into two relaxed slabs, with the film still strained.", "shortest_distance_across_A": "The shortest distance between an atom of the substrate and one of the film.", "interface_dipole_eV": "How far joining raises the film's levels against the substrate's, from where a common vacuum level puts them.", "standard_errors": "Rough allowances for tied endings, a field in a slab, charge in r²SCAN's bands or a semimetal's gap on the k-mesh. They aren't statistical, and leave out the method's own error."}, "search": ["the learned potential PET-MAD, with D3's dispersion, relaxed 32 placings of 2 pairs of endings, and has a work of separation of 1.68 J/m² for this one", "Y₂O₃ ends, before relaxing and in one cell of its face, in YO₃, Y₃O₂ at 0.4 Å, O at 0.6 Å, Y₃O₃ at 2.1 Å", "Cr ends, before relaxing and in one cell of its face, in Cr, Cr at 1.5 Å, Cr at 3.0 Å", "the potential has no spin, and was given V in place of Cr", "in the search, magnetic Cr kept its bulk's structure throughout"], "other_endings": ["in the same DFT with Y₂O₃ ending in Y₃O₃, YO₃ at 0.4 Å, YO₃ at 1.9 Å, Y₃O₂ at 2.2 Å, which ranks 0.00 J/m² behind: electron barrier 1.05 eV, hole barrier 4.62 eV, dipole +2.52 eV and work of separation 1.47 J/m², with a bare ionisation energy of 5.93 eV for Y₂O₃ and Cr–O nearest across (its joined cell's furthest atom, of Y, moved 0.46 Å)", "another pair of endings ties with the first, in this ranking or in the potential's alone, so its values could have come first"], "bonding": "shortest distance across 1.98 Å (Cr–O, the film's atom first); contacts within 1.17 times their covalent radii and 0.7 Å of both atoms' shortest: Cr–O 7.6 per nm² at 1.98–2.25 Å, Cr–Y 8.8 per nm² at 2.87–3.65 Å", "magnetism": ["bulk Cr is antiferromagnetic, with 2.7 µB on Cr, which came lowest from 3 collinear starts in VASP's r²SCAN before it was relaxed, by 293 meV for each magnetic atom; longer and non-collinear orders weren't tried, and the real crystal's may differ", "in our DFT code's spheres, which differ from VASP's, its magnetic atoms nearest the interface have 2.4 to 3.2 µB on Cr, against 3.3 µB on Cr at the bare face; inside the slab they have 2.6 µB on Cr", "Cr's cells are counted as magnetic ones, and its slab's moments needn't cancel", "with spins started as in the bulk, the joined cell has −0.2 µB, and its parts 0.0"], "moments_of_the_structures_atoms_bohr_magnetons": [0.0, -0.0, 0.0, -0.0, 0.0, 0.0, -0.0, -0.0, -0.0, 0.0, -0.0, 0.0, -0.0, 0.0, 0.0, 0.0, -0.0, -0.0, 0.0, 0.0, 0.0, 0.0, 0.0, 0.0, 0.0, 0.0, 0.0, 0.0, 0.0, 0.0, 0.0, 0.0, 0.0, 0.0, 0.0, 0.0, 0.0, 0.0, 0.0, 0.0, 0.0, 0.0, 0.0, 0.0, 0.0, 0.0, 0.0, 0.0, 0.0, 0.0, 0.0, 0.0, 0.0, 0.0, 0.0, 0.0, 0.0, 0.0, 0.0, 0.0, 0.0, 0.0, 0.0, 0.0, 0.0, 0.0, 0.0, 0.0, 0.0, 0.0, 0.0, 0.0, 0.0, 0.0, 0.0, 0.0, 0.0, 0.0, 0.0, 0.0, 0.0, 0.01, 0.01, 0.0, 0.0, 0.0, 0.02, 0.0, 0.01, 0.0, 0.02, 0.02, 0.02, 0.03, 0.06, 0.03, 0.04, 0.04, 0.04, 0.03, -3.31, 2.68, -2.51, 2.55, -2.55, 2.53, -2.47, 3.18, -3.3, 2.68, -2.49, 2.55, -2.52, 2.52, -2.48, 2.63, -3.31, 2.68, -2.51, 2.56, -2.55, 2.58, -2.42, 3.23, -3.3, 2.68, -2.5, 2.55, -2.53, 2.53, -2.62, 2.84, -3.3, 2.67, -2.5, 2.57, -2.53, 2.62, -2.64, 3.19, -3.3, 2.68, -2.5, 2.55, -2.54, 2.53, -2.56, 2.69, -3.3, 2.68, -2.5, 2.55, -2.53, 2.53, -2.51, 2.44, -3.3, 2.68, -2.51, 2.56, -2.55, 2.57, -2.62, 3.01, -3.3, 2.68, -2.5, 2.56, -2.54, 2.59, -2.56, 2.6], "structure": {"cell_A": [[9.167, 0.0, 0.0], [-3.056, 8.643, 0.0], [0.0, 0.0, 43.2]], "symbols": "Y O O O Y Y O O O Y O Y O O Y Y O O Y O Y O O O Y Y O O O Y O Y O O Y Y O O Y O Y O O O Y Y O O O Y O Y O O Y Y O O Y O Y O O O Y Y O O O Y O Y O O Y Y O O Y O Y O O O Y Y O O O Y O Y O O Y Y O O Y O Cr Cr Cr Cr Cr Cr Cr Cr Cr Cr Cr Cr Cr Cr Cr Cr Cr Cr Cr Cr Cr Cr Cr Cr Cr Cr Cr Cr Cr Cr Cr Cr Cr Cr Cr Cr Cr Cr Cr Cr Cr Cr Cr Cr Cr Cr Cr Cr Cr Cr Cr Cr Cr Cr Cr Cr Cr Cr Cr Cr Cr Cr Cr Cr Cr Cr Cr Cr Cr Cr Cr Cr", "substrate_atoms": 100, "positions_from_the_learned_potential_A": [[1.74, 5.12, 7.0], [5.42, 8.01, 6.97], [5.15, 0.82, 6.96], [3.93, 5.14, 7.04], [4.38, 2.93, 7.21], [-1.75, 7.26, 7.22], [6.49, 3.27, 7.35], [2.05, 3.07, 7.29], [-0.43, 5.52, 7.17], [7.31, 1.18, 7.38], [-0.76, 8.55, 8.58], [4.39, 6.61, 8.58], [2.04, 6.4, 8.71], [-0.49, 2.27, 8.87], [-1.5, 4.28, 8.83], [1.5, 8.62, 8.9], [6.6, 6.33, 8.99], [4.02, 2.17, 9.23], [1.69, 2.01, 9.19], [6.79, 0.09, 9.24], [-1.33, 7.4, 10.6], [6.59, 3.25, 10.65], [4.07, 5.61, 10.63], [-0.47, 5.26, 10.73], [1.73, 5.68, 10.83], [7.82, 1.37, 10.81], [2.05, 3.47, 10.9], [0.84, 7.84, 10.97], [0.85, 0.79, 10.99], [4.4, 3.39, 11.05], [3.92, 8.64, 12.36], [7.44, 4.46, 12.44], [-2.33, 6.71, 12.44], [3.78, 1.84, 12.6], [4.58, 6.48, 12.68], [1.53, 2.16, 12.68], [-0.73, 2.48, 12.76], [2.33, 6.25, 12.92], [1.73, 8.5, 12.92], [5.25, 4.33, 13.0], [7.84, 0.94, 14.31], [2.19, 3.52, 14.39], [-0.86, 5.12, 14.4], [0.99, 0.85, 14.47], [-1.73, 7.28, 14.55], [4.38, 2.96, 14.55], [0.47, 7.7, 14.63], [5.12, 7.38, 14.71], [5.64, 1.08, 14.71], [1.33, 5.54, 14.79], [5.38, 4.23, 16.1], [1.33, 2.3, 16.18], [8.17, 2.12, 16.18], [2.58, 6.62, 16.34], [4.58, 0.0, 16.42], [-1.53, 4.32, 16.42], [3.53, 2.02, 16.5], [-2.06, 6.52, 16.66], [4.78, 6.34, 16.66], [0.73, 4.41, 16.74], [4.78, 3.1, 18.05], [0.47, 7.56, 18.13], [0.99, 1.27, 18.14], [5.64, 0.94, 18.21], [7.84, 1.36, 18.29], [1.73, 5.68, 18.29], [5.12, 7.79, 18.38], [6.97, 3.52, 18.45], [3.92, 5.13, 18.46], [-1.73, 7.7, 18.54], [0.84, 4.33, 19.86], [4.4, 0.15, 19.9], [3.81, 2.39, 19.95], [6.85, 6.19, 20.15], [1.54, 2.17, 20.07], [4.59, 6.49, 20.12], [2.33, 6.82, 20.33], [8.44, 1.92, 20.46], [-1.33, 4.18, 20.34], [2.19, 0.02, 20.59], [1.77, 5.19, 21.79], [5.29, 7.86, 21.93], [5.21, 0.82, 21.94], [4.09, 5.15, 21.87], [4.37, 2.97, 22.08], [-1.72, 7.3, 22.08], [6.6, 3.36, 22.1], [2.05, 3.04, 22.05], [-0.41, 5.5, 22.22], [7.39, 1.22, 22.36], [-0.67, 8.43, 23.87], [4.43, 6.58, 23.55], [2.28, 6.08, 23.88], [-0.53, 2.28, 24.02], [-1.48, 4.32, 23.74], [1.48, 8.1, 23.61], [6.51, 6.15, 24.09], [3.64, 2.64, 24.25], [1.61, 1.82, 23.77], [3.6, 8.62, 24.18], [-1.58, 7.21, 36.24], [9.12, 0.01, 34.78], [-1.58, 7.21, 33.31], [9.12, 0.01, 31.85], [-1.58, 7.21, 30.38], [9.12, 0.01, 28.91], [-1.58, 7.21, 27.45], [9.12, 0.01, 25.98], [7.59, 4.33, 36.24], [6.06, 5.77, 34.78], [7.59, 4.33, 33.31], [6.06, 5.77, 31.85], [7.59, 4.33, 30.38], [6.06, 5.77, 28.91], [7.59, 4.33, 27.45], [6.06, 5.77, 25.98], [7.59, 1.45, 36.24], [6.06, 2.89, 34.78], [7.59, 1.45, 33.31], [6.06, 2.89, 31.85], [7.59, 1.45, 30.38], [6.06, 2.89, 28.91], [7.59, 1.45, 27.45], [6.06, 2.89, 25.98], [1.48, 7.21, 36.24], [3.01, 0.01, 34.78], [1.48, 7.21, 33.31], [3.01, 0.01, 31.85], [1.48, 7.21, 30.38], [3.01, 0.01, 28.91], [1.48, 7.21, 27.45], [3.01, 0.01, 25.98], [1.48, 4.33, 36.24], [-0.05, 5.77, 34.78], [1.48, 4.33, 33.31], [-0.05, 5.77, 31.85], [1.48, 4.33, 30.38], [-0.05, 5.77, 28.91], [1.48, 4.33, 27.45], [-0.05, 5.77, 25.98], [1.48, 1.45, 36.24], [-0.05, 2.89, 34.78], [1.48, 1.45, 33.31], [-0.05, 2.89, 31.85], [1.48, 1.45, 30.38], [-0.05, 2.89, 28.91], [1.48, 1.45, 27.45], [-0.05, 2.89, 25.98], [4.54, 7.21, 36.24], [6.06, 0.01, 34.78], [4.54, 7.21, 33.31], [6.06, 0.01, 31.85], [4.54, 7.21, 30.38], [6.06, 0.01, 28.91], [4.54, 7.21, 27.45], [6.06, 0.01, 25.98], [4.54, 4.33, 36.24], [3.01, 5.77, 34.78], [4.54, 4.33, 33.31], [3.01, 5.77, 31.85], [4.54, 4.33, 30.38], [3.01, 5.77, 28.91], [4.54, 4.33, 27.45], [3.01, 5.77, 25.98], [4.54, 1.45, 36.24], [3.01, 2.89, 34.78], [4.54, 1.45, 33.31], [3.01, 2.89, 31.85], [4.54, 1.45, 30.38], [3.01, 2.89, 28.91], [4.54, 1.45, 27.45], [3.01, 2.89, 25.98]], "relaxed_positions_A": [[1.74, 5.12, 7.0], [5.42, 8.01, 6.97], [5.15, 0.82, 6.96], [3.93, 5.14, 7.04], [4.38, 2.93, 7.21], [-1.75, 7.26, 7.22], [6.49, 3.27, 7.35], [2.05, 3.07, 7.29], [-0.43, 5.52, 7.17], [7.31, 1.18, 7.38], [-0.76, 8.55, 8.58], [4.39, 6.61, 8.58], [2.04, 6.4, 8.71], [-0.49, 2.27, 8.87], [-1.5, 4.28, 8.83], [1.5, 8.62, 8.9], [6.6, 6.33, 8.99], [4.02, 2.17, 9.23], [1.69, 2.01, 9.19], [6.79, 0.09, 9.24], [-1.33, 7.4, 10.6], [6.59, 3.25, 10.65], [4.07, 5.61, 10.63], [-0.47, 5.26, 10.73], [1.73, 5.68, 10.83], [7.82, 1.37, 10.81], [2.05, 3.47, 10.9], [0.84, 7.84, 10.97], [0.85, 0.79, 10.99], [4.4, 3.39, 11.05], [3.92, 8.64, 12.36], [7.44, 4.46, 12.44], [-2.33, 6.71, 12.44], [3.78, 1.84, 12.6], [4.58, 6.48, 12.68], [1.53, 2.16, 12.68], [-0.73, 2.48, 12.76], [2.33, 6.25, 12.92], [1.73, 8.5, 12.92], [5.25, 4.33, 13.0], [7.84, 0.94, 14.31], [2.19, 3.52, 14.39], [-0.86, 5.12, 14.4], [0.99, 0.85, 14.47], [-1.73, 7.28, 14.55], [4.38, 2.96, 14.55], [0.47, 7.7, 14.63], [5.12, 7.38, 14.71], [5.64, 1.08, 14.71], [1.33, 5.54, 14.79], [5.38, 4.23, 16.1], [1.33, 2.3, 16.18], [8.17, 2.12, 16.18], [2.58, 6.62, 16.34], [4.58, 0.0, 16.42], [-1.53, 4.32, 16.42], [3.53, 2.02, 16.5], [-2.06, 6.52, 16.66], [4.78, 6.34, 16.66], [0.73, 4.41, 16.74], [4.78, 3.1, 18.05], [0.47, 7.56, 18.13], [0.99, 1.27, 18.14], [5.64, 0.94, 18.21], [7.84, 1.36, 18.29], [1.73, 5.68, 18.29], [5.12, 7.79, 18.38], [6.97, 3.52, 18.45], [3.92, 5.13, 18.46], [-1.73, 7.7, 18.54], [0.85, 4.32, 19.82], [4.38, 0.15, 19.92], [3.79, 2.39, 19.92], [6.84, 6.18, 20.1], [1.53, 2.18, 20.11], [4.59, 6.49, 20.15], [2.33, 6.82, 20.26], [8.45, 1.92, 20.42], [-1.32, 4.18, 20.37], [2.19, 0.01, 20.57], [1.75, 5.26, 21.82], [5.27, 7.86, 21.91], [5.25, 0.81, 21.87], [4.06, 5.17, 21.87], [4.39, 2.99, 22.06], [-1.73, 7.24, 22.12], [6.62, 3.36, 22.08], [2.05, 3.06, 22.08], [-0.46, 5.42, 22.16], [7.42, 1.23, 22.35], [-0.73, 8.39, 23.81], [4.38, 6.65, 23.58], [2.18, 6.34, 23.73], [-0.47, 2.3, 23.92], [-1.47, 4.3, 23.78], [1.5, 8.53, 23.77], [6.44, 6.08, 23.96], [3.85, 2.18, 24.05], [1.65, 1.84, 23.82], [3.67, 8.7, 24.18], [-1.61, 7.05, 36.3], [9.09, -0.15, 34.83], [-1.61, 7.05, 33.37], [9.09, -0.15, 31.9], [-1.61, 7.05, 30.44], [9.09, -0.15, 28.98], [-1.63, 7.05, 27.52], [9.06, -0.15, 26.1], [7.56, 4.17, 36.3], [6.03, 5.61, 34.83], [7.56, 4.17, 33.37], [6.03, 5.61, 31.9], [7.56, 4.17, 30.41], [6.02, 5.61, 28.94], [7.55, 4.18, 27.42], [6.1, 5.71, 25.96], [7.56, 1.29, 36.3], [6.03, 2.73, 34.83], [7.56, 1.29, 33.37], [6.03, 2.73, 31.9], [7.56, 1.29, 30.44], [6.02, 2.73, 28.97], [7.57, 1.3, 27.55], [6.07, 2.73, 26.04], [1.45, 7.05, 36.3], [2.98, -0.15, 34.83], [1.45, 7.05, 33.37], [2.98, -0.15, 31.9], [1.45, 7.05, 30.42], [2.97, -0.15, 28.95], [1.44, 7.09, 27.44], [2.75, -0.22, 25.99], [1.45, 4.17, 36.3], [-0.08, 5.61, 34.83], [1.45, 4.17, 33.37], [-0.08, 5.61, 31.9], [1.45, 4.17, 30.4], [-0.07, 5.61, 28.97], [1.45, 4.14, 27.37], [-0.1, 5.62, 26.1], [1.45, 1.29, 36.3], [-0.08, 2.73, 34.83], [1.45, 1.29, 33.37], [-0.08, 2.73, 31.9], [1.45, 1.3, 30.41], [-0.07, 2.74, 28.94], [1.47, 1.31, 27.42], [-0.19, 2.65, 25.99], [4.5, 7.05, 36.3], [6.03, -0.15, 34.83], [4.5, 7.05, 33.37], [6.03, -0.15, 31.9], [4.5, 7.05, 30.42], [6.03, -0.16, 28.97], [4.49, 7.03, 27.44], [6.26, -0.09, 26.09], [4.5, 4.17, 36.3], [2.98, 5.61, 34.83], [4.5, 4.17, 33.37], [2.98, 5.61, 31.9], [4.5, 4.18, 30.41], [2.96, 5.61, 28.9], [4.52, 4.2, 27.4], [2.71, 5.68, 25.81], [4.5, 1.29, 36.3], [2.98, 2.73, 34.83], [4.5, 1.29, 33.37], [2.98, 2.73, 31.9], [4.5, 1.29, 30.42], [2.99, 2.74, 28.91], [4.53, 1.25, 27.46], [3.29, 2.68, 25.93]], "largest_force_eV_per_A": 0.036}, "notes_on_the_results": {"warnings": ["The slab of Y₂O₃ carries a field, by which its levels are put 0.14 eV lower at the interface than in its middle. The values are less sure for that."]}, "run_times": ["structure search with the learned potential PET-MAD and D3 (172 atoms): 297 s on 16 vCPUs (AMD EPYC).", "r²SCAN+rVV10 potentials and edges of a bulk crystal in our DFT code (40 atoms): 9 s on 16 vCPUs (AMD EPYC).", "HSE06 band edges of a bulk crystal in our DFT code (40 atoms): 12 s on 60 vCPUs (AMD EPYC).", "r²SCAN+rVV10 relaxation of a slab in our DFT code, 5 runs (72 to 172 atoms): 67 to 3,722 s each on 16 vCPUs (AMD EPYC, Intel Xeon).", "r²SCAN+rVV10 single point of a slab in our DFT code, 2 runs (172 atoms): 612 to 708 s each on 60 vCPUs (AMD EPYC, Intel Xeon).", "r²SCAN+rVV10 single point of a slab in our DFT code, 3 runs (72 to 100 atoms): 30 to 84 s each on 16 vCPUs (AMD EPYC)."]}